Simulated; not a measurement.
{"formula": "C34H18O20Sr5", "space_group": "P-1", "property": "band gap under pressure", "method": {"name": "r²SCAN+rVV10, from cells of slightly less and more volume with the shape and atoms relaxed, at 0 K", "program": "dft", "known_error": "In our tests of r²SCAN on nine mostly stiff crystals without moments, the gap's dE/d ln V was on average 1.0 eV from the measured one and its dE/dP 7 meV per GPa, though a soft crystal's error per GPa can be many times that."}, "notes": ["Its molecules, chains or layers are only weakly bound to one another, so the modulus, and any slope per GPa, is rough.", "The remaining notes are on the crystal's structure and ground state.", "The gap in r²SCAN+rVV10 is typically 20 to 30% too narrow, by our tests."], "caution": "Some of these results are doubtful; see the notes after them.", "values": {"gap_slope_with_pressure_meV_per_GPa": -43.0, "gap_slope_with_log_volume_eV": 0.99, "least_direct_gap_slope_with_log_volume_eV": 1.09, "hydrostatic_bulk_modulus_GPa": 22.9}, "structure": {"cell": {"a": 6.954, "b": 10.148, "c": 12.322, "alpha": 91.33, "beta": 89.66, "gamma": 104.2}, "sites": [["Sr", "1a", 0, 0, 0], ["Sr", "2i", 0.1247, 0.3787, 0.1169], ["Sr", "2i", 0.4315, 0.7898, 0.0553], ["H", "2i", -0.0242, 0.1832, 0.6701], ["H", "2i", 0.0758, 0.3114, 0.4973], ["H", "2i", 0.1111, 0.8757, 0.6317], ["H", "2i", 0.1901, 0.1529, 0.3756], ["H", "2i", 0.2644, 0.8266, 0.4574], ["H", "2i", 0.3052, 0.5359, 0.5063], ["H", "2i", 0.3699, 0.6419, 0.3557], ["H", "2i", 0.4303, 0.641, 0.6842], ["H", "2i", 0.3846, 0.1855, 0.5471], ["C", "2i", 0.0724, 0.285, 0.6711], ["C", "2i", 0.0831, 0.2616, 0.8699], ["C", "2i", 0.1298, 0.3547, 0.5759], ["C", "2i", 0.1406, 0.344, 0.7714], ["C", "2i", 0.2594, 0.4827, 0.5807], ["C", "2i", 0.2649, 0.8706, 0.6285], ["C", "2i", 0.2681, 0.4745, 0.7765], ["C", "2i", 0.2797, 0.92, 0.8279], ["C", "2i", 0.2963, 0.5719, 0.2898], ["C", "2i", 0.31, 0.1015, 0.1758], ["C", "2i", 0.3273, 0.5507, 0.8817], ["C", "2i", 0.3288, 0.5417, 0.6803], ["C", "2i", 0.3508, 0.8426, 0.5315], ["C", "2i", 0.3418, 0.1439, 0.3763], ["C", "2i", 0.3757, 0.892, 0.7238], ["C", "2i", 0.4262, 0.1151, 0.2782], ["C", "2i", 0.4519, 0.1642, 0.4712], ["O", "2i", 0.0888, 0.8146, 0.1245], ["O", "2i", 0.1521, 0.1408, 0.1759], ["O", "2i", 0.1918, 0.5473, 0.9528], ["O", "2i", 0.1948, 0.457, 0.3138], ["O", "2i", 0.205, 0.8214, 0.8887], ["O", "2i", 0.2115, 0.2677, 0.9442], ["O", "2i", 0.2736, 0.0406, 0.848], ["O", "2i", 0.3235, 0.6153, 0.1938], ["O", "2i", 0.3738, 0.0515, 0.091], ["O", "2i", 0.5008, 0.6222, 0.8942]], "relaxed_in": "r²SCAN+rVV10", "starting_structure": "a measured one from the Crystallography Open Database"}, "ground_state": {"method": "r²SCAN+rVV10", "program": "dft", "energy_above_hull_meV_per_atom": 165, "band_gap_eV": 3.79, "magnetic_order": "none"}, "notes_on_the_results": {"notes": ["With 2% less and more volume (steps of 0.02 in ln V), and the shape and atoms relaxed, the pressure changes by +0.51 and −0.41 GPa, which is a bulk modulus of 22.9 GPa. Each 1% of volume changes a by 0.23%, b by 0.32% and c by 0.50%, and the angles too.", "The r²SCAN+rVV10 gap changes by −22 meV when squeezed and by +17 meV when stretched, so dE/d ln V is 0.99 eV and dE/dP is −43.0 meV per GPa.", "The least direct gap changes by −23 meV when squeezed and by +20 meV when stretched, so its dE/d ln V is 1.09 eV and its dE/dP is −47.5 meV per GPa.", "A slope of under 1 eV in the volume is within the method's error, so even its sign is unsure."]}, "run_times": {"this_property": ["r²SCAN+rVV10 relaxation in a fixed cell, 11 runs (77 atoms, 60 k-points): from 94 s (4 steps) to 4.1 min (8 steps) on 16 vCPUs (Intel Xeon), summing to 30 min.", "r²SCAN+rVV10 single point with band energies, 3 runs (77 atoms, 12 k-points): from 36 s (bands at 43 k-points) to 57 s (bands at 44 k-points) on 16 vCPUs (Intel Xeon), summing to 2.4 min.", "Together these used 8.6 vCPU-hours."]}}